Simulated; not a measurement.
{"formula": "Y6Ag2C", "space_group": "P2_1/c", "property": "Bader charges", "method": {"name": "r²SCAN, with Bader's analysis of the density", "program": "our DFT code", "known_error": "In our tests on over 100 crystals, our DFT code's and VASP's mean charges of an element differed by 0.01 e in the median, and by about 0.3 e at most, in perchlorates, where our DFT code's match a calculation with all the electrons."}, "notes": ["A Bader charge is not an oxidation state: in a salt it's usually smaller, and in an alloy it also counts how the atoms share the space.", "Our own script averages the atoms' charges, and gives any maximum of the density on a bond between two like atoms of a non-metal or metalloid to those atoms.", "Electrons between the atoms, as in an electride, count as an atom's unless the density has a maximum there."], "structure": {"cell": {"a": 6.826, "b": 7.032, "c": 11.818, "beta": 124.86}, "sites": [["Y", "4e", 0.1441, 0.0144, 0.2424], ["Y", "4e", 0.2565, 0.7241, 0.0508], ["Y", "4e", 0.3286, 0.2108, 0.0506], ["Ag", "4e", 0.2699, 0.047, 0.7497], ["C", "2a", 0, 0, 0]], "relaxed_in": "r²SCAN", "starting_structure": "a calculated one from the Alexandria database"}, "values": {"mean_charges_e": {"Y": 1.37, "Ag": -2.6, "C": -2.44}, "mean_basin_volumes_Å3": {"Y": 20.2, "Ag": 42.6, "C": 19.9}, "electrons_outside_the_atoms_per_formula_unit": 0.61}, "ground_state": {"method": "r²SCAN", "program": "our DFT code", "energy_above_hull_meV_per_atom": 1, "magnetic_order": "none"}, "notes_on_the_results": {"notes": ["The density has maxima away from the nuclei, whose 0.61 electrons per formula unit belong to no atom.", "The basins leave out 3% of the cell, where the density is under 0.001 electrons per bohr³ or belongs to no atom."]}, "run_times": {"this_property": ["Our DFT code, r²SCAN single point with Bader charges (18 atoms, 200 k-points): 58 s on 16 vCPUs (Intel Xeon)."]}}